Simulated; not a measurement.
{"series": "Ions by the loss of X from Si(SiH3)X, in the gas", "what_changes": "the ligand X", "about": "These values are gathered from the members' own records, and the series may have further members that aren't given here. A pair of members is compared in the methods that have both. The methods disagree on it if two put it in opposite orders, each by more than any stated margin, and it's otherwise too close to tell if one is within that margin. Signs are counted likewise. A percentage is null where the mean size is within the margin. Agreement between methods doesn't show that they're right.", "quantities": [{"quantity": "the threshold at 0 K of dissociative attachment, with the electron on what is lost, in eV", "methods_and_checks": ["A threshold is the least energy that an electron has to bring for the parts at rest, with no barrier or resonance calculated, and a negative one means that the step gives out energy. Single points in PySCF, in a triple-zeta basis with diffuse functions (quadruple zeta for CCSD(T)), on ωB97X-D3(BJ) structures, with a shared spin–orbit shift and, unless the value is vertical, zero-point energy. A member may never have been made. Each ion has the lowest form that any start reached. Other isomers weren't searched for, and may lie lower. Thresholds of attachment aren't checked against measurements."], "members": [{"member": "e⁻ + SiH3SiH → Si(SiH3) + H⁻ (X = H)", "ωB97M-V": 2.47, "PBE0-D3(BJ)": 2.46, "r²SCAN-D4": 2.39, "B2GP-PLYP-D3(BJ)": 2.59, "CCSD(T)": 2.47}, {"member": "e⁻ + SiMe(SiH3) → Si(SiH3) + CH3⁻ (X = Me)", "ωB97M-V": 3.07, "PBE0-D3(BJ)": 3.05, "r²SCAN-D4": 2.95, "B2GP-PLYP-D3(BJ)": 3.02, "CCSD(T)": 2.97}, {"member": "e⁻ + Si(SiH3)2 → Si(SiH3) + SiH3⁻ (X = SiH3, silyl)", "ωB97M-V": 1.29, "PBE0-D3(BJ)": 1.34, "r²SCAN-D4": 1.27, "B2GP-PLYP-D3(BJ)": 1.4, "CCSD(T)": 1.28}, {"member": "e⁻ + Si(SiH3)F → Si(SiH3) + F⁻ (X = F)", "ωB97M-V": 2.7, "PBE0-D3(BJ)": 2.55, "r²SCAN-D4": 2.58, "B2GP-PLYP-D3(BJ)": 2.56, "CCSD(T)": 2.62}, {"member": "e⁻ + Si(SiH3)Cl → Si(SiH3) + Cl⁻ (X = Cl)", "ωB97M-V": 0.82, "PBE0-D3(BJ)": 0.76, "r²SCAN-D4": 0.72, "B2GP-PLYP-D3(BJ)": 0.75, "CCSD(T)": 0.74}], "agreement": {"margin": 0.05, "all methods": {"on_each_member's_sign": {"agree": 5, "disagree": 0}, "on_each_pair's_order": {"agree": 9, "disagree": 0, "too_close_to_tell": 1}}, "PBE0-D3(BJ) against ωB97M-V": {"on_each_member's_sign": {"agree": 5, "disagree": 0}, "on_each_pair's_order": {"agree": 10, "disagree": 0}, "mean_difference": -0.038, "mean_absolute_difference_as_percent_of_the_mean_size": 2.8, "mean_absolute_difference_in_changes_between_members_as_percent_of_their_mean_size": 7.6}, "r²SCAN-D4 against ωB97M-V": {"on_each_member's_sign": {"agree": 5, "disagree": 0}, "on_each_pair's_order": {"agree": 10, "disagree": 0}, "mean_difference": -0.088, "mean_absolute_difference_as_percent_of_the_mean_size": 4.3, "mean_absolute_difference_in_changes_between_members_as_percent_of_their_mean_size": 4.1}, "B2GP-PLYP-D3(BJ) against ωB97M-V": {"on_each_member's_sign": {"agree": 5, "disagree": 0}, "on_each_pair's_order": {"agree": 9, "disagree": 0, "too_close_to_tell": 1}, "mean_difference": -0.006, "mean_absolute_difference_as_percent_of_the_mean_size": 4.7, "mean_absolute_difference_in_changes_between_members_as_percent_of_their_mean_size": 11.8}, "CCSD(T) against ωB97M-V": {"on_each_member's_sign": {"agree": 5, "disagree": 0}, "on_each_pair's_order": {"agree": 10, "disagree": 0}, "mean_difference": -0.054, "mean_absolute_difference_as_percent_of_the_mean_size": 2.6, "mean_absolute_difference_in_changes_between_members_as_percent_of_their_mean_size": 4.6}}}, {"quantity": "the threshold at 0 K of dissociative ionisation, in eV", "methods_and_checks": ["A threshold is the least energy that an electron has to bring for the parts at rest, with no barrier or resonance calculated, and a negative one means that the step gives out energy. Single points in PySCF, in a triple-zeta basis with diffuse functions (quadruple zeta for CCSD(T)), on ωB97X-D3(BJ) structures, with a shared spin–orbit shift and, unless the value is vertical, zero-point energy. A member may never have been made. Each ion has the lowest form that any start reached. Other isomers weren't searched for, and may lie lower. The check that follows covers only the members that are marked as within it. On 16 measured thresholds of dissociative ionisation (of halomethanes, three hydrides and three carbonyls), ωB97M-V is off by a mean of 0.25 eV (2.1%), which passes the limit of 3% that was set beforehand, as do its trends."], "members": [{"member": "e⁻ + SiH3SiH → Si(SiH3)⁺ + H + 2 e⁻ (X = H)", "ωB97M-V": 10.72, "PBE0-D3(BJ)": 10.81, "r²SCAN-D4": 10.95, "B2GP-PLYP-D3(BJ)": 10.7, "CCSD(T)": 10.84}, {"member": "e⁻ + SiMe(SiH3) → Si(SiH3)⁺ + CH3 + 2 e⁻ (X = Me)", "ωB97M-V": 10.61, "PBE0-D3(BJ)": 10.74, "r²SCAN-D4": 10.7, "B2GP-PLYP-D3(BJ)": 10.57, "CCSD(T)": 10.67}, {"member": "e⁻ + Si(SiH3)2 → Si(SiH3)⁺ + SiH3 + 2 e⁻ (X = SiH3, silyl)", "ωB97M-V": 10.22, "PBE0-D3(BJ)": 10.42, "r²SCAN-D4": 10.42, "B2GP-PLYP-D3(BJ)": 10.25, "CCSD(T)": 10.31}, {"member": "e⁻ + Si(SiH3)F → Si(SiH3)⁺ + F + 2 e⁻ (X = F)", "ωB97M-V": 13.53, "PBE0-D3(BJ)": 13.54, "r²SCAN-D4": 13.74, "B2GP-PLYP-D3(BJ)": 13.52, "CCSD(T)": 13.61}, {"member": "e⁻ + Si(SiH3)Cl → Si(SiH3)⁺ + Cl + 2 e⁻ (X = Cl)", "ωB97M-V": 11.89, "PBE0-D3(BJ)": 12.04, "r²SCAN-D4": 12.16, "B2GP-PLYP-D3(BJ)": 11.86, "CCSD(T)": 11.92}], "agreement": {"margin": 0.05, "all methods": {"on_each_member's_sign": {"agree": 5, "disagree": 0}, "on_each_pair's_order": {"agree": 10, "disagree": 0}}, "PBE0-D3(BJ) against ωB97M-V": {"on_each_member's_sign": {"agree": 5, "disagree": 0}, "on_each_pair's_order": {"agree": 10, "disagree": 0}, "mean_difference": 0.116, "mean_absolute_difference_as_percent_of_the_mean_size": 1.0, "mean_absolute_difference_in_changes_between_members_as_percent_of_their_mean_size": 5.6}, "r²SCAN-D4 against ωB97M-V": {"on_each_member's_sign": {"agree": 5, "disagree": 0}, "on_each_pair's_order": {"agree": 10, "disagree": 0}, "mean_difference": 0.2, "mean_absolute_difference_as_percent_of_the_mean_size": 1.8, "mean_absolute_difference_in_changes_between_members_as_percent_of_their_mean_size": 4.9}, "B2GP-PLYP-D3(BJ) against ωB97M-V": {"on_each_member's_sign": {"agree": 5, "disagree": 0}, "on_each_pair's_order": {"agree": 10, "disagree": 0}, "mean_difference": -0.014, "mean_absolute_difference_as_percent_of_the_mean_size": 0.2, "mean_absolute_difference_in_changes_between_members_as_percent_of_their_mean_size": 2.0}, "CCSD(T) against ωB97M-V": {"on_each_member's_sign": {"agree": 5, "disagree": 0}, "on_each_pair's_order": {"agree": 10, "disagree": 0}, "mean_difference": 0.076, "mean_absolute_difference_as_percent_of_the_mean_size": 0.7, "mean_absolute_difference_in_changes_between_members_as_percent_of_their_mean_size": 2.7}}}, {"quantity": "the threshold at 0 K of dissociative attachment, with the electron on what remains, in eV", "methods_and_checks": ["A threshold is the least energy that an electron has to bring for the parts at rest, with no barrier or resonance calculated, and a negative one means that the step gives out energy. Single points in PySCF, in a triple-zeta basis with diffuse functions (quadruple zeta for CCSD(T)), on ωB97X-D3(BJ) structures, with a shared spin–orbit shift and, unless the value is vertical, zero-point energy. A member may never have been made. Each ion has the lowest form that any start reached. Other isomers weren't searched for, and may lie lower. Thresholds of attachment aren't checked against measurements."], "members": [{"member": "e⁻ + SiH3SiH → Si(SiH3)⁻ + H (X = H)", "ωB97M-V": 1.59, "PBE0-D3(BJ)": 1.2, "r²SCAN-D4": 1.11, "B2GP-PLYP-D3(BJ)": 1.43, "CCSD(T)": 1.44}, {"member": "e⁻ + SiMe(SiH3) → Si(SiH3)⁻ + CH3 (X = Me)", "ωB97M-V": 1.47, "PBE0-D3(BJ)": 1.13, "r²SCAN-D4": 0.86, "B2GP-PLYP-D3(BJ)": 1.3, "CCSD(T)": 1.27}, {"member": "e⁻ + Si(SiH3)2 → Si(SiH3)⁻ + SiH3 (X = SiH3, silyl)", "ωB97M-V": 1.09, "PBE0-D3(BJ)": 0.81, "r²SCAN-D4": 0.59, "B2GP-PLYP-D3(BJ)": 0.98, "CCSD(T)": 0.91}, {"member": "e⁻ + Si(SiH3)F → Si(SiH3)⁻ + F (X = F)", "ωB97M-V": 4.39, "PBE0-D3(BJ)": 3.93, "r²SCAN-D4": 3.91, "B2GP-PLYP-D3(BJ)": 4.25, "CCSD(T)": 4.21}, {"member": "e⁻ + Si(SiH3)Cl → Si(SiH3)⁻ + Cl (X = Cl)", "ωB97M-V": 2.75, "PBE0-D3(BJ)": 2.44, "r²SCAN-D4": 2.33, "B2GP-PLYP-D3(BJ)": 2.59, "CCSD(T)": 2.51}], "agreement": {"margin": 0.05, "all methods": {"on_each_member's_sign": {"agree": 5, "disagree": 0}, "on_each_pair's_order": {"agree": 10, "disagree": 0}}, "PBE0-D3(BJ) against ωB97M-V": {"on_each_member's_sign": {"agree": 5, "disagree": 0}, "on_each_pair's_order": {"agree": 10, "disagree": 0}, "mean_difference": -0.356, "mean_absolute_difference_as_percent_of_the_mean_size": 15.8, "mean_absolute_difference_in_changes_between_members_as_percent_of_their_mean_size": 5.6}, "r²SCAN-D4 against ωB97M-V": {"on_each_member's_sign": {"agree": 5, "disagree": 0}, "on_each_pair's_order": {"agree": 10, "disagree": 0}, "mean_difference": -0.498, "mean_absolute_difference_as_percent_of_the_mean_size": 22.1, "mean_absolute_difference_in_changes_between_members_as_percent_of_their_mean_size": 5.1}, "B2GP-PLYP-D3(BJ) against ωB97M-V": {"on_each_member's_sign": {"agree": 5, "disagree": 0}, "on_each_pair's_order": {"agree": 10, "disagree": 0}, "mean_difference": -0.148, "mean_absolute_difference_as_percent_of_the_mean_size": 6.6, "mean_absolute_difference_in_changes_between_members_as_percent_of_their_mean_size": 1.8}, "CCSD(T) against ωB97M-V": {"on_each_member's_sign": {"agree": 5, "disagree": 0}, "on_each_pair's_order": {"agree": 10, "disagree": 0}, "mean_difference": -0.19, "mean_absolute_difference_as_percent_of_the_mean_size": 8.4, "mean_absolute_difference_in_changes_between_members_as_percent_of_their_mean_size": 2.5}}}]}